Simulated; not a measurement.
{"formula": "LiMgPS4", "space_group": "I-4", "property": "orbital make-up of the electronic states", "method": {"name": "r²SCAN, with Löwdin's projections of the states", "program": "our DFT code", "known_error": "In our tests on 61 crystals, our DFT code and VASP agreed within 0.05 eV on a centre and 1 point on a share nine times in ten, but another choice of orbitals often changes a share by 10 to 60% of itself, and typically moves a centre by 0.1 eV, or by 0.3 for an early metal's d and 0.7 for a metal's p."}, "notes": ["Our DFT code projects the states on free atoms' orbitals, made orthogonal by Löwdin's method, and our own script averages over energy, so counts and shares are approximate.", "A shell's centre is the mean energy of the middle 80% of its filled states, over all its element's atoms, and its marks are the means around their 10% and 90% points. Its count includes its share of the bonds, so a formally empty shell has one too.", "Energies are from the valence-band top, and states are counted down to −17 eV. A shell may have gaps between its marks, so its centre is a mean and needn't be a level. Weight in a distant band can pull a mark far out, and the centre too.", "The shares of the highest filled and the lowest empty state are means over any states that are degenerate with them. Those within 0.3 eV can differ, since a flatter band nearby can outweigh that state.", "The remaining notes are on the crystal's structure and ground state.", "The gap in r²SCAN is typically 20 to 30% too narrow, by our tests."], "caution": "Some of these results are doubtful; see the notes after them.", "values": {"filled_shells": {"P 3p": {"electrons_per_atom": 2.8, "centre_eV": null, "lower_mark_eV": null, "upper_mark_eV": -4.1}, "S 3p": {"electrons_per_atom": 4.8, "centre_eV": -1.95, "lower_mark_eV": -5.2, "upper_mark_eV": -0.3}}, "shares_within_0.3_eV_of_the_valence_band_top_percent": {"S 3p": 98, "the rest": 2}, "shares_within_0.3_eV_of_the_conduction_band_bottom_percent": {"S 3p": 51, "P 3p": 2, "the rest": 47}, "shares_of_the_highest_filled_state_percent": {"S 3p": 99, "the rest": 1}, "shares_of_the_lowest_empty_state_percent": {"S 3p": 52, "the rest": 48}}, "structure": {"cell": {"a": 5.999, "c": 8.88}, "sites": [["Li", "2a", 0, 0, 0], ["Mg", "2b", 0, 0, 0.5], ["P", "2c", 0, 0.5, 0.25], ["S", "8g", 0.2055, 0.2907, 0.1318]], "relaxed_in": "r²SCAN", "starting_structure": "a calculated one, made by putting other elements into a structure from the Materials Project or the Crystallography Open Database and relaxing it with the learned potential PET-OMat"}, "ground_state": {"method": "r²SCAN", "program": "our DFT code", "energy_above_hull_meV_per_atom": 18, "magnetic_order": "none"}, "notes_on_the_results": {"notes": ["Part of P 3p lies far down, among the s bands, which pull its lower mark down to −12.5 eV, and can pull its centre too, which comes out at −7.31 eV, so neither is given as a value.", "The rest of the states lies in shells that aren't named, such as most elements' outer s, or in no orbital, as between the atoms. At the conduction-band bottom it is so large that the named shells are a poor description. Most metals' empty p shells aren't projected on, so their neighbours' counts and shares take in part of that weight.", "The remaining notes are on the crystal's structure and ground state.", "Another structure of this formula, one built by analogy with a form of LiMgPO₄, in space group Pnma, lies 13 meV per atom below the crystal."]}, "run_times": {"this_property": ["Our DFT code, r²SCAN single point with density of states (7 atoms, 6×6×6 k-mesh, 13×13×13 k-mesh for the density of states): 15 s on 16 vCPUs (Intel Xeon)."]}}